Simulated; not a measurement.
{"formula": "Na2CrTi2Te6", "space_group": "P-1", "property": "band gap", "method": {"name": "HSE06, without phonons or spin–orbit coupling", "program": "dft", "known_error": "In our tests on 44 magnetic insulators of 3d metals, HSE06 missed the measured gap, mostly an edge of absorption, by 0.7 eV on average, and was usually too wide."}, "notes": ["The least direct gap is taken within one spin.", "Spin–orbit coupling, which is left out, may narrow or close this gap.", "In our tests on 257 tellurides, it took 0.2 eV off the gap in the median, and up to 0.6.", "HSE06's band edges were sought on its k-mesh, at points where the ground state's bands lie at or near their edges, and where its own levels pointed to a narrower gap. So a place that symmetry doesn't fix is usually taken from those bands, and is only rough.", "HSE06 can open a false gap in a magnetic chalcogenide, pnictide or intermetallic compound of V, Cr, Fe, Co or Ni that is really a metal, or make a real gap far too wide: in one of our tests three times the measured one.", "HSE06 with spin–orbit coupling isn't set up here for magnets.", "Coordinates of k are in the reciprocal axes of the conventional cell.", "The remaining notes are on the crystal's structure and ground state.", "r²SCAN+rVV10 can give a metal moments that are too large, or that the real one lacks, and can choose the wrong order."], "caution": "The crystal's structure or ground state is in some doubt; see the notes after the results.", "values": {"band_gap_eV": 0.3, "gap_type": "indirect", "valence_top_at": "Γ", "conduction_bottom_at": "zone-boundary point k = (0.5, 0.5, 0)", "least_direct_gap_eV": 0.67, "least_direct_gap_at": "near k = (0, 0.03, 0.2)", "band_gap_with_spin_orbit_eV": null}, "structure": {"cell": {"a": 6.819, "b": 6.848, "c": 7.905, "alpha": 72.31, "beta": 82.29, "gamma": 60.38}, "sites": [["Na", "2i", 0.3264, 0.8242, 0.4956], ["Cr", "1a", 0, 0, 0], ["Ti", "2i", 0.3518, 0.3, 0.0008], ["Te", "2i", 0.0007, 0.7375, 0.7956], ["Te", "2i", 0.3128, 0.086, 0.7726], ["Te", "2i", 0.3315, 0.5915, 0.2053]], "relaxed_in": "r²SCAN+rVV10", "starting_structure": "a calculated one from the Alexandria database"}, "ground_state": {"method": "r²SCAN+rVV10", "program": "dft", "energy_above_hull_meV_per_atom": 22, "band_gap_eV": 0.0, "band_gap_with_spin_orbit_eV": 0.0, "magnetic_order": "ferromagnetic", "kind_of_order_is_decided_in_this_method": false}, "notes_on_the_results": {"notes": ["Both edges belong to the majority spin.", "The remaining notes are on the crystal's structure and ground state.", "The crystal's relaxation began in space group C2/m with 11 atoms in the primitive cell, and didn't keep that symmetry.", "The magnetic order is undecided, since an order that lay near or below parallel spins in rougher runs has no final run on this structure.", "The ground state's bands, in r²SCAN+rVV10, touch or overlap only slightly, and that functional can close a real gap.", "Spin–orbit coupling takes the ground state's density of states at the Fermi level from 0.05 to 0.19 per eV per atom."]}, "run_times": {"this_property": ["HSE06 single point with band energies, 5 runs (11 atoms, 48 k-points, spin-polarised): from 43 s (bands at 5 k-points) to 2.6 min (bands at 15 k-points) on 16 vCPUs, summing to 9.7 min.", "PBEsol+U single point, 6 runs (11 atoms, 12 k-points, spin-polarised): 14 to 23 s each on 4 vCPUs (Intel Xeon), summing to 1.8 min.", "PBEsol+U search for the lowest filling of the orbitals (11 atoms, 12 k-points, spin-polarised, light settings): 7.3 min on 4 vCPUs (Intel Xeon).", "Together these used 3.2 vCPU-hours."]}}